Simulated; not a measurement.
{"formula": "HfZrAu2Ga2", "space_group": "P-6m2", "property": "Bader charges", "method": {"name": "r²SCAN, with Bader's analysis of the density", "program": "our DFT code", "known_error": "In our tests on over 100 crystals, our DFT code's and VASP's mean charges of an element differed by 0.01 e in the median, and by about 0.3 e at most, in perchlorates, where our DFT code's match a calculation with all the electrons."}, "notes": ["A Bader charge is not an oxidation state: in a salt it's usually smaller, and in an alloy it also counts how the atoms share the space.", "Our own script averages the atoms' charges, and gives any maximum of the density on a bond between two like atoms of a non-metal or metalloid to those atoms.", "Electrons between the atoms, as in an electride, count as an atom's unless the density has a maximum there.", "The values leave out spin–orbit coupling."], "values": {"mean_charges_e": {"Hf": 1.81, "Zr": 1.56, "Au": -1.53, "Ga": -0.16}, "mean_basin_volumes_Å3": {"Hf": 14.1, "Zr": 15.1, "Au": 24.1, "Ga": 16.3}}, "structure": {"cell": {"a": 4.322, "c": 6.802}, "sites": [["Hf", "1a", 0, 0, 0], ["Zr", "1b", 0, 0, 0.5], ["Au", "2h", "1/3", "2/3", 0.2085], ["Ga", "2i", "2/3", "1/3", 0.2898]], "relaxed_in": "r²SCAN", "starting_structure": "a calculated one, made by putting other elements into a structure from the Materials Project or the Crystallography Open Database and relaxing it with the learned potential PET-OMat"}, "ground_state": {"method": "r²SCAN", "program": "our DFT code", "energy_above_hull_meV_per_atom": 0, "magnetic_order": "none"}, "run_times": {"this_property": ["Our DFT code, r²SCAN single point with Bader charges (6 atoms, 1,152 k-points): 34 s on 4 vCPUs (AMD EPYC)."]}}